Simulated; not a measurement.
{"formula": "Mn2Sb2O7", "space_group": "Fd-3m", "property": "lattice thermal conductivity", "of": {"temperature_K": 300}, "method": {"name": "the phonons' Boltzmann equation with three-phonon, four-phonon and isotope scattering but none by spins, and wave-like tunnelling between branches, on forces from r²SCAN+U", "program": "The DFT code, phono3py 4.13 and FourPhonon 1.3, with our own scripts for the force constants", "known_error": "In our test of r²SCAN near 300 K on 7 crystals with such strongly damped phonons, it was typically a factor of 1.4 from the measured value, and mostly too low. None of those was a metal or a magnet, or held hydrogen."}, "notes": ["The crystal is taken as perfectly ordered, and any mixing of its elements on one kind of site, as in a solid solution, would usually lower the conductivity, and greatly if their masses differ widely.", "The conductivity is a mean over directions, for the perfect lattice as it is at 0 K, whether or not that survives to this temperature.", "The force constants were fitted to the forces in 18 randomly displaced supercells, with Born charges found by perturbation theory with PBEsol+U, on the crystal as relaxed in that, with a U of 3.9 eV on Mn.", "The strongest bonds set the cubic forces' share, which says little of a loosely held atom.", "The carriers' medians are weighted by the heat that each mode carries, and that of the free path needn't be the product of the other two. These medians follow whichever modes still carry the heat, so more scattering can raise them.", "Branches are counted from the lowest at each wavevector.", "The phonons' mesh has 343 wavevectors, and a listed mode's share of the heat is that of all its equivalent wavevectors together. The modes nearest Γ also stand for the longer waves that the mesh misses, so their shares, and those of the lowest frequencies, depend on the mesh. The four-phonon rates are sampled at random, so the lifetime and share of a mode that is scattered mostly that way can be far off.", "Tunnelling between branches is in the conductivity, and is left out of the shares of the heat and of the medians.", "An element's sites are numbered in the order in which the structure lists them.", "The heat capacity and the diffusivity too are the vibrations' alone.", "Wavevectors q are in the reciprocal axes of the conventional cell.", "The values leave out spin–orbit coupling.", "The remaining notes are on the crystal's structure and ground state.", "A real form can lie above another if it is made at high pressure or temperature. DFT can also misrank two forms, as r²SCAN puts rutile above anatase, and hcp Co above bcc.", "In our tests on oxides of divalent Mn or Ni, the gap in r²SCAN with a U was mostly too narrow, by up to 1.8 eV.", "r²SCAN+U can choose the wrong magnetic order, or give one to a crystal that really has none."], "caution": "Some of these results are doubtful; see the notes after them.", "values": {"conductivity_W_per_m_K": 2.5, "isotopically_pure_conductivity_W_per_m_K": 2.5, "conductivity_in_100_nm_grains_W_per_m_K": 2.1, "frequency_below_which_heat_is_carried_in_100_nm_grains_cm-1": {"50%": 67, "90%": 434}, "percent_of_heat_by_the_lowest_three_branches_in_100_nm_grains": 56, "lattice_thermal_diffusivity_mm2_per_s": 0.95, "isochoric_heat_capacity_MJ_per_m3_K": 2.67, "heat_carriers": {"median_free_path_nm": 16, "median_speed_km_per_s": 3.4, "median_lifetime_ps": 4.9, "percent_of_heat_capacity_that_carries_half_the_heat": 0.31}, "frequency_below_which_heat_is_carried_cm-1": {"50%": 66, "90%": 383}, "percent_of_heat_by_frequency_cm-1": {"0 to 100": 71, "100 to 200": 13, "200 to 300": 5, "300 to 400": 2, "400 to 500": 4, "500 to 600": 0, "600 to 700": 1, "over 700": 4}, "percent_of_heat_by_branch": {"1": 21, "2": 22, "3": 24, "4": 0, "5": 0, "6": 1, "7 to 66": 32}, "modes_that_carry_the_most_heat": [{"branch": 3, "at": "q = (2/7, 0, 0)", "equivalent_wavevectors": 6, "frequency_cm-1": 66, "speed_km_per_s": 6.6, "lifetime_ps": 12, "percent_of_heat": 13.1}, {"branch": 3, "at": "q = (1/7, 1/7, 1/7)", "equivalent_wavevectors": 8, "frequency_cm-1": 56, "speed_km_per_s": 6.5, "lifetime_ps": 6.8, "percent_of_heat": 10.5}, {"branch": 1, "at": "q = (1/7, 1/7, 1/7)", "equivalent_wavevectors": 8, "frequency_cm-1": 32, "speed_km_per_s": 3.7, "lifetime_ps": 20, "percent_of_heat": 10.3}, {"branch": 2, "at": "q = (1/7, 1/7, 1/7)", "equivalent_wavevectors": 8, "frequency_cm-1": 32, "speed_km_per_s": 3.7, "lifetime_ps": 20, "percent_of_heat": 10.3}, {"branch": 2, "at": "q = (3/7, 1/7, 1/7)", "equivalent_wavevectors": 24, "frequency_cm-1": 58, "speed_km_per_s": 3.0, "lifetime_ps": 3.9, "percent_of_heat": 2.8}, {"branch": 2, "at": "q = (2/7, 2/7, 0)", "equivalent_wavevectors": 12, "frequency_cm-1": 51, "speed_km_per_s": 3.2, "lifetime_ps": 5.2, "percent_of_heat": 2.3}, {"branch": 1, "at": "q = (2/7, 2/7, 0)", "equivalent_wavevectors": 12, "frequency_cm-1": 50, "speed_km_per_s": 3.4, "lifetime_ps": 4.8, "percent_of_heat": 2.2}, {"branch": 1, "at": "q = (3/7, 1/7, 1/7)", "equivalent_wavevectors": 24, "frequency_cm-1": 55, "speed_km_per_s": 2.6, "lifetime_ps": 3.9, "percent_of_heat": 2.0}], "heat_capacity_weighted_anharmonic_linewidth_percent_of_frequency": 6.0, "that_linewidth_without_four_phonon_scattering_percent": 3.9, "cubic_forces_at_classical_thermal_displacements_percent_of_harmonic": 13, "four_phonon_percent_of_heat_carrying_phonons_scattering": 24, "tunnelling_percent_of_conductivity": 29}, "structure": {"origin_choice": 2, "cell": {"a": 10.164}, "sites": [["Mn", "16c", 0, 0, 0], ["Sb", "16d", 0.5, 0.5, 0.5], ["O", "8a", 0.125, 0.125, 0.125], ["O", "48f", 0.4235, 0.125, 0.125]], "relaxed_in": "r²SCAN+U (U = 1.7 eV on Mn)", "starting_structure": "a calculated one from the Materials Project"}, "ground_state": {"method": "r²SCAN+U", "program": "dft", "energy_above_hull_meV_per_atom": 33, "magnetic_order": "antiferromagnetic"}, "notes_on_the_results": {"notes": ["The forces are those of the antiferromagnetic state that was calculated, at 0 K. Its spins then have less symmetry than the crystal, so the fit averages the force constants over their domains, and misses the harmonic forces by 1.4%. Heat that the spins carry is left out, and so is their scattering of phonons. That scattering would lower the lattice's part, above all where the spins are disordered. In our test at 300 K, MnF₂, MnO and MnTe, and NiO and Fe₂O₃ with a U, came out at 0.7 to 1.4 times their measured conductivities, but Cr₂O₃ at 3.4 times.", "The conductivity would be 29% higher without four-phonon scattering, and unchanged in the relaxation-time approximation.", "Our own correction for the longest sound waves, which phono3py's mesh samples poorly, gives 14% of the conductivity.", "The grains' walls are taken to scatter every phonon. The conductivity in grains includes 0.73 W/(m K) of tunnelling, which was calculated again with the walls' scattering added to the modes' widths.", "Tunnelling isn't calculated again for the mean values without four-phonon scattering and with one isotope of each element, but is held at 0.73 W/(m K).", "By the fitted force constants, the lowest optical mode at Γ is 75 cm⁻¹, with 96% of its kinetic energy on Mn; and the lowest mode of the waves that double the cell, at X, is 40 cm⁻¹, with 59% of its kinetic energy on O (58% on O2) and 37% on Sb. Under 40 cm⁻¹ the fit can be off by tens of cm⁻¹, and can hide a weak instability. A mode can be low because its atoms are heavy, so these shares needn't show which atom is held most loosely.", "At 300 K its phonons are strongly damped. Heat then also shifts their frequencies, which is left out, and can change the value by a third or more.", "A separate calculation of its harmonic spectrum, by frozen waves, found no imaginary mode at its own wavevectors.", "The remaining notes are on the crystal's structure and ground state.", "Another structure of this formula, a measured one (COD 8104321) in space group P3_121, lies 12 meV per atom below the crystal."]}, "run_times": {"this_property": ["Drawing of randomly displaced supercells: 2 s on 4 vCPUs (Intel Xeon).", "r²SCAN+U single point, 22 runs (spin-polarised): from 40 s (132 atoms, 4 k-points) to 7.4 min (220 atoms, 12 k-points) on 16 vCPUs, summing to 56 min.", "PBEsol+U single point (44 atoms, 36 k-points, spin-polarised): 59 s on 4 vCPUs (AMD EPYC).", "PBEsol+U single point, 2 runs (44 atoms, spin-polarised): 19 s (72 k-points) and 28 s (128 k-points) on 16 vCPUs (AMD EPYC).", "PBEsol+U relaxation (44 atoms, 36 k-points, spin-polarised, 5 steps): 33 s on 16 vCPUs (AMD EPYC).", "PBEsol+U single point with band energies, 2 runs (44 atoms, 72 k-points, spin-polarised): 24 s (bands at 8 k-points) and 69 s (bands at 48 k-points) on 16 vCPUs (AMD EPYC).", "PBEsol+U DFPT permittivity and Born charges with their ground state (44 atoms, 72 k-points, 250-point k-mesh for the density and further k-points of its own for the field's response, spin-polarised): 5.7 min on 32 vCPUs (Intel Xeon).", "phono3py and FourPhonon, phonon Boltzmann transport with three-phonon scattering and randomly sampled four-phonon processes, after a fit of force constants to given forces (22 atoms, 343 three-phonon q-points): 1.8 min on 16 vCPUs (AMD EPYC).", "Together these used 19 vCPU-hours."]}}